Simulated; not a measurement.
{"formula": "Ca2Sn2S5", "space_group": "Cmc2_1", "property": "surface energy and band edges", "of": {"face": "(0 1 0)", "termination": "Sn, with S at 0.44 Å and S at 2.52 Å beneath it as cut"}, "method": {"name": "r²SCAN+rVV10 on a slab", "program": "dft"}, "notes": ["The cut isn't flat, but goes round some atoms.", "The cut breaks 8.5 Ca–S (2.94 Å) bonds per nm², for the two new faces together.", "The slab is bare and stoichiometric. A learned potential (PET-OMat) chose its cut and starting positions, from which r²SCAN+rVV10 relaxed it, with its middle held.", "The values leave out spin–orbit coupling.", "The remaining notes are on the crystal's structure and ground state.", "The gap in r²SCAN+rVV10 is typically 20 to 30% too narrow, by our tests."], "caution": "Some of these results are doubtful; see the notes after them.", "structure": {"cell": {"a": 3.849, "b": 19.276, "c": 12.199}, "sites": [["Ca", "4a", 0, 0.1315, 0], ["Ca", "4a", 0, 0.1472, 0.3305], ["Sn", "4a", 0, 0.2021, 0.6144], ["Sn", "4a", 0, 0.4741, 0.2545], ["S", "4a", 0, 0.0064, 0.6316], ["S", "4a", 0, 0.2749, 0.9646], ["S", "4a", 0, 0.3326, 0.6599], ["S", "4a", 0, 0.3604, 0.3294], ["S", "4a", 0, 0.4493, 0.9035]], "relaxed_in": "r²SCAN+rVV10", "starting_structure": "a calculated one from the Open Quantum Materials Database", "slab": {"atoms": 54, "thickness_A": 28.9, "surface_cell": {"a": 3.85, "b": 12.2, "gamma": 90.0}}}, "values": {"surface_energy_J_per_m2": null, "ionisation_energy_eV": null, "electron_affinity_eV": null}, "ground_state": {"method": "r²SCAN+rVV10", "program": "dft", "energy_above_hull_meV_per_atom": 108, "magnetic_order": "none"}, "notes_on_the_results": {"notes": ["More than 3.5 Å below the face, neighbouring atoms move 0.8 Å against each other as the slab relaxes, so it may no longer be a piece of this crystal. So its figures are unreliable, and none is given as a value."], "on_the_method": {"known_error": "None applies, since it gives no value."}}, "run_times": {"this_property": ["The learned potential PET-OMat, first guess at the structure, which DFT may not use (18 atoms): 9 s on 4 vCPUs (AMD EPYC).", "The learned potential PET-OMat, screening and relaxations of candidate slabs, 5 runs (at most 128 atoms): from 43 s (1 face) to 5.4 min (14 faces) on 16 vCPUs, summing to 15 min.", "r²SCAN+rVV10 relaxation in a fixed cell, 7 runs (cell with vacuum): from 23 s (36 atoms, 10 k-points, 6 steps) to 3.6 min (54 atoms, 20 k-points, 6 steps) on 16 vCPUs, summing to 12 min.", "r²SCAN+rVV10 single point, 24 runs: from 9 s (18 atoms, 52 k-points) to 12 min (108 atoms, 32 k-points, cell with vacuum) on 16 vCPUs, summing to 48 min.", "r²SCAN+rVV10 single point, 4 runs (18 atoms): from 30 s (36 k-points) to 36 s (30 k-points) on 4 vCPUs (Intel Xeon), summing to 2.1 min.", "r²SCAN+rVV10 single point with band energies, 2 runs (cell with vacuum): 3.1 min (54 atoms, 12 k-points, bands at 21 k-points) and 14 min (162 atoms, 6 k-points, bands at 9 k-points) on 16 vCPUs (Intel Xeon).", "r²SCAN+rVV10 single point with band energies, 2 runs (18 atoms, bands at 1 k-point): 9 s (20 k-points) and 36 s (60 k-points) on 4 vCPUs.", "HSE06 single point with band energies (18 atoms, 60 k-points, bands at 1 k-point): 31 s on 32 vCPUs (Intel Xeon).", "HSE06 single point (108 atoms, 2 k-points, cell with vacuum): 5.7 min on 16 vCPUs (Intel Xeon).", "Together these used 26 vCPU-hours.", "These runs were for 8 cuts of its faces together."]}}